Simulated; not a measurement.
{"formula": "BiSbTe3", "space_group": "P2/m", "property": "a dopant's or impurity's charge states, levels and formation energy", "of": {"defect": "Au on Sb's site"}, "series": ["Guests on Sb's site in BiSbTe3 (P2/m)", "Au on Sb's site in different crystals"], "results": {"r²SCAN+rVV10": {"method": {"name": "r²SCAN+rVV10 supercell at one k-point, searched from several starting structures in PBEsol, corrected for its size, and set against HSE06's band edges, with the energies of the states that are stable or nearly so from a larger supercell of 100 atoms at four k-points", "program": "VASP 6.6.1 for the supercells and the alignment of the band edges, and our DFT code for the host's permittivities, gap in HSE06 and competing phases, with our own scripts for the search, the relaxations and the size correction", "known_error": "As it's run here, against 33 measured levels of 4d and 5d metals on a site (21 in Si or Ge), this method was 0.18 eV off on average, or 14% of the gap (35% at worst), and mostly too high, where guessing mid-gap is 26% off. Any that it didn't find in the gap (5) count as at its edge. That passed our mark. For impurities of all sorts it missed our pass mark in Ge, since it lacked over a fifth of the levels and it often mistook the change from one guest to another: 29 levels were 24% of the gap off on average, and mostly too high. The tests of the method as it's run here weren't blind: the calculation, and our rules for which values count, were refined after results on those cases had been seen, though nothing was fitted to them. Formation energies were checked only for 8 interstitial 3d metals in Si, and were 0.43 eV (16%) from measured ones on average, and mostly too low.", "formation_energies": "They are VASP's, all raised by 0.05 eV, which is our DFT code's difference from it on single points at a charge of −2, each with its own elements. That is because VASP's PAW files here are lighter."}, "values": {"host_band_gap_in_HSE06_eV": 0.6, "stable_charges": [-1, -2], "further_charges_may_be_stable": true, "transition_levels": [{"charges": "-1/-2", "above_valence_band_eV": null, "below_conduction_band_eV": null}], "formation_energy_with_fermi_level_at_valence_band_top_eV": {"-1": null, "-2": 1.09}, "formation_energy_with_fermi_level_in_mid_gap_eV": 0.48, "growth_for_these_energies": {"chemical_potentials_from_elements_at_0_K_eV": {"Au": 0.0, "Sb": 0.0}}}, "bader_charges": {"method": "Bader's partition of r²SCAN+rVV10's density in our DFT code, on VASP's structures and spins, in units of e. They are usually much smaller than formal charges.", "by_the_cell's_charge": {"−2": {"guest": -0.26, "atom_that_it_replaces": 0.6, "nearest_neighbours": [{"element": "Te", "count": 3, "mean_charge": -0.29, "in_the_perfect_crystal": -0.38}]}}}, "second_code": {"method": "Our DFT code repeated the stable states in r²SCAN+rVV10 as single points on VASP's structures and spins, with its own PAW files and its own energies of the elements. It then searched each for a lower electronic state, with the spin free and the atoms held. The structures, the band edges, any change in a larger supercell and any hydrogen-like estimate are taken from the first calculation, so those aren't checked.", "formation_energy_from_the_elements_in_mid_gap": {"VASP_eV": 0.43, "dft_eV": 0.48, "difference_as_percent": 12.1}, "search_by_charge": {"−2": "It found no state more than 0.05 eV lower."}}}, "HSE06": {"method": {"name": "HSE06 supercell at one k-point, with the atoms relaxed from where r²SCAN+rVV10 left them after a search in PBEsol, and corrected for its size, with r²SCAN+rVV10's changes of energy in a larger supercell of 100 atoms at four k-points", "program": "Our DFT code, after the semilocal runs in VASP 6.6.1, with our own scripts for the search, the relaxations and the size correction", "known_error": "As it's run here, against 33 measured levels of 4d and 5d metals on a site (21 in Si or Ge), this method was 0.12 eV off on average, or 10% of the gap (32% at worst), and mostly too high, where guessing mid-gap is 26% off. Any that it didn't find in the gap (6) count as at its edge. That passed our mark. For impurities of all sorts it missed our pass mark in Ge, since it lacked over a fifth of the levels and it often mistook the change from one guest to another: 30 levels were 24% of the gap off on average, and mostly too high. The tests of the method as it's run here weren't blind: the calculation, and our rules for which values count, were refined after results on those cases had been seen, though nothing was fitted to them."}, "values": {"host_band_gap_eV": 0.63, "stable_charges": null, "transition_levels": [{"charges": "0/-1", "above_valence_band_eV": null, "below_conduction_band_eV": null}, {"charges": "-1/-2", "above_valence_band_eV": null, "below_conduction_band_eV": null}]}}, "DD-RSH-CAM": {"method": {"name": "DD-RSH-CAM supercell at one k-point, with the atoms relaxed from where r²SCAN+rVV10 left them after a search in PBEsol, and corrected for its size, with r²SCAN+rVV10's changes of energy in a larger supercell of 100 atoms at four k-points", "program": "Our DFT code, after the semilocal runs in VASP 6.6.1, with our own scripts for the search, the relaxations and the size correction", "known_error": "As it's run here, against 31 measured levels of 4d and 5d metals on a site (21 in Si or Ge), this method was 0.17 eV off on average, or 13% of the gap (32% at worst), and mostly too high, where guessing mid-gap is 25% off. Any that it didn't find in the gap (6) count as at its edge. That passed our mark. It gave no value for 2 more. For impurities of all sorts it missed our pass mark in Ge, since it lacked over a fifth of the levels and it often mistook the change from one guest to another: 30 levels were 23% of the gap off on average, and mostly too high. The tests of the method as it's run here weren't blind: the calculation, and our rules for which values count, were refined after results on those cases had been seen, though nothing was fitted to them."}, "values": {"host_band_gap_eV": 0.47, "stable_charges": null, "transition_levels": [{"charges": "0/-1", "above_valence_band_eV": null, "below_conduction_band_eV": null}, {"charges": "-1/-2", "above_valence_band_eV": null, "below_conduction_band_eV": null}]}}}, "agreement": "This defect has settled charges or levels only in r²SCAN+rVV10, so no other functional confirms them.", "formation_energy_from_the_elements_in_mid_gap": {"about": "The guest comes from its element at 0 K, and any atom that it replaces returns to its own, so no compound limits their chemical potentials. The Fermi level is in the middle of HSE06's gap, and each method has its own lowest charge there. The elements have r²SCAN's structures and magnetic orders in each method, but for weak moments and moves worth under 0.05 eV, and any change that r²SCAN found in a larger supercell is added in each. Unless it's noted otherwise, the r²SCAN and rev-vdW-DF2 values are VASP's, shifted by our DFT code's difference from it on single points in r²SCAN. The HSE06 value comes from the same code and supercells as its levels, with no dispersion forces. The rev-vdW-DF2 value comes from single points in VASP on r²SCAN's structures and spins, at each charge within 0.5 eV of the lowest in r²SCAN. HSE06's and rev-vdW-DF2's formation energies haven't been checked against measurements.", "r²SCAN+rVV10": {"program": "VASP, shifted towards our DFT code", "charge": -2, "energy_eV": 0.48}, "HSE06": {"no_value": "It isn't settled in this method."}, "rev-vdW-DF2": {"program": "VASP, shifted towards our DFT code", "charge": -2, "energy_eV": 0.63}, "agreement": {"on_the_sign": "they agree", "spread_eV": 0.15, "spread_as_percent_of_the_mean_size": 27}}, "explaining_quantities": {"about": "These are for the first supercell, and the charges that came out stable, except those whose energy is only an estimate. Each functional relaxes from the last one's structure, and stops once it's predicted to gain under 8 meV more (16 in r²SCAN, after its first step), so distances may be a few hundredths of an Å off its own minimum, or still the last one's. One k-point can split bonds that should be equal, by as much as 6% for a soft centre in a narrow gap, and so a splitting of that size doesn't show a real distortion. A guest's move off its site may be false too. Orbitals are Kohn–Sham ones at the supercell's one k-point, which misses the band edges, and count from that functional's own valence-band top with no correction for the cell's charge, so they aren't transition levels. The nearest atoms needn't all be bonded.", "host_band_edges_on_r²SCAN+rVV10's_structure_with_the_mean_potentials_aligned": {"r²SCAN+rVV10": {"valence_band_top_eV": 0.0, "conduction_band_bottom_eV": 0.44}, "HSE06": {"valence_band_top_eV": -0.16, "conduction_band_bottom_eV": 0.44}}, "host_static_permittivity_in_r²SCAN_principal_values": [27.1, 157.0, 159.9], "r²SCAN+rVV10": {"moments_and_shares": "within VASP's atomic spheres", "nearest_atoms_of_the_replaced_atom_Å": {"Te": [2.98, 3.01, 3.02, 3.19, 3.2, 3.22]}, "by_charge": {"-2": {"nearest_atoms_Å": {"Te": [2.65, 2.67, 2.68, 4.11, 4.13, 4.14]}, "guest_off_its_site_Å": 1.32, "largest_move_of_a_host_atom_Å": 0.23, "the_cell's_moment_μB": 0, "highest_filled_orbital": {"eV": -0.22, "percent_on_the_guest": 2}, "lowest_empty_orbital": {"eV": 0.7, "percent_on_the_guest": 1}}}}, "HSE06": {"moments_and_shares": "Hirshfeld's and Voronoi's, in our DFT code", "nearest_atoms_of_the_replaced_atom_Å": {"Te": [2.96, 2.99, 3.0, 3.18, 3.2, 3.21]}, "by_charge": {"-2": {"is_settled": false, "nearest_atoms_Å": {"Te": [2.68, 2.69, 2.7, 4.15, 4.15, 4.18]}, "guest_off_its_site_Å": 1.33, "largest_move_of_a_host_atom_Å": 0.27, "the_cell's_moment_μB": 0, "highest_filled_orbital": {"eV": -0.21, "percent_on_the_guest": 1}, "lowest_empty_orbital": {"eV": 0.97, "percent_on_the_guest": 1}}}}, "DD-RSH-CAM": {"moments_and_shares": "Hirshfeld's and Voronoi's, in our DFT code", "nearest_atoms_of_the_replaced_atom_Å": {"Te": [2.97, 3.0, 3.01, 3.19, 3.2, 3.22]}, "by_charge": {"-2": {"is_settled": false, "nearest_atoms_Å": {"Te": [2.69, 2.71, 2.72, 4.12, 4.13, 4.17]}, "guest_off_its_site_Å": 1.3, "largest_move_of_a_host_atom_Å": 0.28, "the_cell's_moment_μB": 0, "highest_filled_orbital": {"eV": -0.23, "percent_on_the_guest": 1}, "lowest_empty_orbital": {"eV": 0.79, "percent_on_the_guest": 1}}}}}, "structure": {"host": {"relaxed_in": "r²SCAN+rVV10", "relaxed_by": "our DFT code", "cell": {"a": 7.526, "b": 4.339, "c": 10.692, "beta": 103.61}, "sites": [["Bi", "2m", 0.3967, 0, 0.1951], ["Sb", "2n", 0.1013, 0.5, 0.8084], ["Te", "1a", 0, 0, 0], ["Te", "1e", 0.5, 0.5, 0], ["Te", "2m", 0.2064, 0, 0.646], ["Te", "2n", 0.2771, 0.5, 0.3604]], "starting_structure": "an ordered model of a disordered alloy, made by putting other elements into a structure from the Materials Project or the Crystallography Open Database and relaxing it with the learned potential PET-OMat"}, "defect_in_r²SCAN+rVV10": {"supercell_vectors_Å": [[-7.526, 8.678, 0.004], [5.016, 4.339, 10.388], [2.51, 8.678, -10.393]], "the_16_nearest_atoms_from_the_guest_by_charge_Å": {"-2": [["Te", 1.28, -2.29, -0.43], ["Te", 1.26, 2.32, -0.39], ["Te", -2.63, 0.0, -0.53], ["Te", -1.17, 2.14, 3.31], ["Te", -1.19, -2.13, 3.32], ["Te", 2.52, 0.03, -3.28], ["Te", -1.11, -2.18, -3.38], ["Te", -1.12, 2.17, -3.4], ["Te", 2.59, 0.02, 3.34], ["Bi", -3.67, -2.14, 1.29], ["Bi", -3.69, 2.13, 1.27], ["Sb", 0.07, -4.3, 1.3], ["Sb", 0.03, 4.3, 1.33], ["Bi", 3.78, 2.17, 1.29], ["Bi", 3.79, -2.18, 1.26], ["Te", -2.41, -4.3, -0.45]]}}}, "notes": {"on all the methods": ["Charges from +2 to −2 were calculated, in a supercell of 50 atoms whose images lie 11.5 Å apart. There, at one mean-value k-point, away from Γ, VASP relaxed 58 defect structures with PBEsol, and then, with r²SCAN+rVV10, the best at each charge that the defect held. A relaxation stops, often at its first step in the second functional, once it is predicted to gain under 4 meV more in the first or 8 meV in the second (16 after its first step), and that gain is counted. One that runs out of steps may have up to 50 meV left. The size correction (after Kumagai and Oba) uses a static permittivity of 27 to 160 by axis. Across a direct gap of only 0.47 eV that permittivity may be too large, and so the correction too small. It may also be unconverged. Of the structures in PBEsol, 20 began from random distortions, at charges of 0, −1 and −2, and five of these came to no usable end. Where PBEsol left other forms near the best there, the lowest few were relaxed in r²SCAN+rVV10 too. Last, three in PBEsol began from the best structure of a nearby charge. That stage found no clearly lower state that is counted.", "An electron that might trap itself beside it wasn't sought.", "Only the nearest neighbours are listed, so longer bonds may be left out.", "Every value leaves out spin–orbit coupling, which in r²SCAN+rVV10 narrows the host's gap by 0.35 eV (78%). It is strong in the 5d shell of Au, so any level or spin that involves that shell is less sure.", "The host was relaxed with its symmetry kept. On a coarser k-mesh that both codes took, VASP's gap with the supercell's PAW files differs from our DFT code's in HSE06 by −0.069 eV (−11.4%), and in DD-RSH-CAM by −0.055 eV (−11.9%). The conduction-band bottom is set by our DFT code's gap, so depths below it from VASP's cells would change by as much against VASP's own.", "DD-RSH-CAM's share of exact exchange comes from the electronic permittivity in r²SCAN, and wasn't made self-consistent. Fitted to the screening in the random-phase approximation on r²SCAN's bands, its inverse range is 1.17 Å⁻¹.", "Spin–orbit coupling closes the host's gap in r²SCAN, or nearly does, and may invert its bands, so that gap's change may understate how far the edges move.", "The search can still miss a lower structure. In 91 settled defects of a random sample, twelve further random starting structures at each charge that they held lowered the least energy at some Fermi level by over 0.1 eV in 11, in r²SCAN's first supercell. The median of those falls was 0.4 eV (17% of the gap), and the largest 1.9 eV. Counting unstable charges too, 27 of 424 states fell by over 0.1 eV. This record's values include no such further random structures.", "To scale any error here, 0.1 eV is 17% of this crystal's gap in HSE06. The tests and other runs of ours that the methods' notes cite mostly used earlier builds of the programs."], "on r²SCAN+rVV10": ["Aligned by the mean electrostatic potential, HSE06's valence-band top lies 0.16 eV below r²SCAN+rVV10's, and its conduction-band bottom 0.01 eV above r²SCAN+rVV10's, whose gap is 0.44 eV with the supercell's settings. Unless it is said below, a deep level stays put while those edges move, so its depth changes by that edge's shift.", "With r²SCAN+rVV10, VASP also relaxed the states that are stable or nearly so in a larger supercell, of 100 atoms whose images lie 15.1 Å apart, and corrected them likewise. That changed their energies by +0.19 eV at 0 and +0.12 eV at −2. In that cell they and the perfect crystal were last relaxed with four k-points in place of one, which by itself changed their energies by up to 0.02 eV, except that a state with a trapped or a widely spread carrier kept one, and takes that change from a state without it. The results include those changes, while the structures are the first cell's. Any other charge takes the change of the nearest one that was repeated. Counting from the valence-band top, the first cell alone gave (0/−1) not settled; (−1/−2) not settled. A still larger cell might move the formation energy by up to as much again, either way.", "The level (−1/−2) isn't settled: at a charge of −1, its hole might trap itself in so polar a crystal, and no distortion that would trap it was calculated. It isn't known whether the defect can turn positive.", "At a charge of −2, it has 3 Te at 2.65 to 2.68 Å, where Sb had 6 Te at 2.99 to 3.21 Å (of which 3 Te are now 4.11 to 4.23 Å away), and lies 1.3 Å off the site.", "At a charge of 0 it or the atoms near it can rearrange, but the best such structure that was found misses being stable by 0.34 eV where it comes nearest: it has 6 Te at 2.75 to 3.34 Å, where Sb had 6 Te at 2.99 to 3.21 Å.", "Where Au has a partly filled d or f shell, its levels are less sure, since r²SCAN misplaces such a shell.", "These further numbers aren't settled. By r²SCAN+rVV10's own states, at +2, +1, 0, −1 and −2, (−1/−2) lies 0.39 eV inside the valence band, and the metastable (0/−1) lies 0.05 eV above the valence-band top. A carrier in a wide orbital is counted from its band edge there, and moves with it from r²SCAN to HSE06. The energy of so spread a hole depends on the cell. At its one k-point, the perfect crystal's highest filled level lies 0.22 eV below the valence-band top.", "Whether a charge more positive than −1 is stable isn't known, since that turns on an energy that this method can't give.", "These numbers aren't settled, and are only for information. With the Fermi level at the valence-band top, the formation energy came out at 1.76 eV at a charge of +1, 1.08 eV or less at 0 and 1.08 eV or less at −1. A bound isn't a run's energy, but that of the next charge with a weakly bound carrier added.", "The formation energies count from the elements at 0 K, and not from a real growth, since a compound that limits that is held out so that predictions can be checked on it. So they don't tell how readily the defect forms, and may be below zero."], "on HSE06": ["Our DFT code then relaxed the perfect cell and four of the defect's structures in HSE06, on the same lattice but without dispersion forces. The perfect cell's atoms moved by up to 0.05 Å, which gained 0.05 eV, and the defect's structures were given the same moves beforehand. The valence-band top and the gap of 0.63 eV are HSE06's by our DFT code for the crystal's own cell, whose atoms were relaxed likewise, but on a k-mesh and with its symmetry kept. That widened the gap by 0.03 eV.", "At each structure's end our DFT code searched for a lower electronic state, with the net spin free. The atoms were held in that search, so it can miss a state that is lower only once they have moved. For the states that count it found none more than 0.03 eV lower.", "With r²SCAN+rVV10, VASP also relaxed the states that are stable or nearly so in a larger supercell, of 100 atoms whose images lie 15.1 Å apart, and corrected them likewise. That changed their energies by +0.19 eV at 0 and +0.12 eV at −2. In that cell they and the perfect crystal were last relaxed with four k-points in place of one, which by itself changed their energies by up to 0.02 eV, except that a state with a trapped or a widely spread carrier kept one, and takes that change from a state without it. HSE06 wasn't run in that cell, and its energies at those charges are given the same changes. Any other charge takes the change of the nearest one that was repeated.", "As the Fermi level rises through the gap, the defect's charge seems to go from 0 to −1, then −2. (0/−1) isn't settled: at a charge of 0, a further hole may well be held like the one before it, but this method can't show by how much. (−1/−2) isn't settled: at a charge of −1, its hole might trap itself in so polar a crystal, and no distortion that would trap it was calculated. It isn't known whether the defect can turn positive.", "Counting from the valence-band top, the study from r²SCAN+rVV10's energies, in HSE06's gap of 0.60 eV on r²SCAN's structure, has (0/−1) not settled; (−1/−2) not settled. Not all of that study's levels are settled.", "At a charge of −2, it has 3 Te at 2.69 Å, where Sb had 6 Te at 2.96 to 3.20 Å (of which 3 Te are now 4.15 to 4.24 Å away), and lies 1.3 Å off the site.", "At a charge of 0 it can rearrange, but the best such structure that was found misses being stable by 0.15 eV where it comes nearest: it has 5 Te at 2.72 to 3.35 Å, where Sb had 6 Te at 2.96 to 3.20 Å (of which 1 Te is now 3.34 Å away).", "In HSE06 some of the charge is in a band at a charge of +1, so that state is left out.", "The defect's own relaxation in HSE06 gained 0.04 eV at 0, 0.03 eV at −1 and 0.04 eV at −2.", "Where Au has a partly filled d or f shell, its levels are less sure, since its starting structures and spins come from semilocal functionals, and a hybrid too can misplace such a shell.", "These further numbers aren't settled. By HSE06's own states, at +1, 0, −1 and −2, (−1/−2) lies 0.37 eV inside the valence band, and the metastable (0/−1) lies 0.23 eV above the valence-band top."], "on DD-RSH-CAM": ["Our DFT code then relaxed the perfect cell and four of the defect's structures in DD-RSH-CAM, on the same lattice but without dispersion forces. The perfect cell's atoms moved by up to 0.02 Å, which gained 0.00 eV, and the defect's structures were given the same moves beforehand. The valence-band top and the gap of 0.47 eV are DD-RSH-CAM's by our DFT code for the crystal's own cell, whose atoms were relaxed likewise, but on a k-mesh and with its symmetry kept. That widened the gap by 0.01 eV. DD-RSH-CAM's share of exact exchange falls from 100% at short range to 3% at long range, which is the inverse of the crystal's electronic permittivity, and is half way between at 0.4 Å.", "At each structure's end our DFT code searched for a lower electronic state, with the net spin free. The atoms were held in that search, so it can miss a state that is lower only once they have moved. For the states that count it found none more than 0.03 eV lower.", "With r²SCAN+rVV10, VASP also relaxed the states that are stable or nearly so in a larger supercell, of 100 atoms whose images lie 15.1 Å apart, and corrected them likewise. That changed their energies by +0.19 eV at 0 and +0.12 eV at −2. In that cell they and the perfect crystal were last relaxed with four k-points in place of one, which by itself changed their energies by up to 0.02 eV, except that a state with a trapped or a widely spread carrier kept one, and takes that change from a state without it. DD-RSH-CAM wasn't run in that cell, and its energies at those charges are given the same changes. Any other charge takes the change of the nearest one that was repeated.", "As the Fermi level rises through the gap, the defect's charge seems to go from 0 to −1, then −2. (0/−1) isn't settled: at a charge of 0, a further hole may well be held like the one before it, but this method can't show by how much. (−1/−2) isn't settled: at a charge of −1, its hole might trap itself in so polar a crystal, and no distortion that would trap it was calculated. It isn't known whether the defect can turn positive.", "Counting from the valence-band top, the study from r²SCAN+rVV10's energies, in HSE06's gap of 0.6 eV, has (0/−1) not settled; (−1/−2) not settled. Not all of that study's levels are settled.", "At a charge of −2, it has 3 Te at 2.71 Å, where Sb had 6 Te at 2.98 to 3.21 Å (of which 3 Te are now 4.12 to 4.23 Å away), and lies 1.3 Å off the site.", "At a charge of 0 it can rearrange, but the best such structure that was found misses being stable by 0.39 eV where it comes nearest: it has 6 Te at 2.75 to 3.35 Å, where Sb had 6 Te at 2.98 to 3.21 Å.", "In DD-RSH-CAM some of the charge is in a band at a charge of +1, so that state is left out.", "The defect's own relaxation in DD-RSH-CAM gained 0.02 eV at 0, 0.02 eV at −1 and 0.03 eV at −2.", "Where Au has a partly filled d or f shell, its levels are less sure, since its starting structures and spins come from semilocal functionals, and a hybrid too can misplace such a shell.", "These further numbers aren't settled. By DD-RSH-CAM's own states, at +1, 0, −1 and −2, (−1/−2) lies 0.41 eV inside the valence band, and the metastable (0/−1) lies 0.03 eV above the valence-band top. The energy of so spread a hole depends on the cell. At its one k-point, the perfect crystal's highest filled level lies 0.23 eV below the valence-band top, and the hole gains up to 0.06 eV by exchange with itself."]}, "run_times": ["HSE06 single point, with a search for lower states, in our DFT code (50 atoms): 821 s on 8 vCPUs (Intel Xeon).", "HSE06 relaxation, with a search for lower states, in our DFT code, 5 runs (50 atoms): 300 to 2,136 s each on 8 vCPUs (AMD EPYC, Intel Xeon).", "HSE06 band edges of the host in our DFT code, 2 runs (10 atoms): 20 to 21 s each on 16 vCPUs (Intel Xeon).", "HSE06 relaxation of the host's own cell in our DFT code (10 atoms): 47 s on 8 vCPUs (AMD EPYC).", "DD-RSH-CAM single point, with a search for lower states, in our DFT code (50 atoms): 683 s on 8 vCPUs (Intel Xeon).", "DD-RSH-CAM relaxation, with a search for lower states, in our DFT code, 5 runs (50 atoms): 490 to 2,183 s each on 8 vCPUs (AMD EPYC, Intel Xeon).", "DD-RSH-CAM band edges of the host in our DFT code, 2 runs (10 atoms): 20 to 38 s each on 16 vCPUs (AMD EPYC, Intel Xeon).", "DD-RSH-CAM relaxation of the host's own cell in our DFT code (10 atoms): 58 s on 8 vCPUs (AMD EPYC).", "HSE06 single point of a reference in our DFT code, 2 runs (1 to 2 atoms): 9 to 79 s each on 8 vCPUs (AMD EPYC, Intel Xeon).", "r²SCAN+rVV10 single point, with a search for lower states, in our DFT code, 2 runs (50 atoms): 79 to 129 s each on 8 vCPUs (AMD EPYC, Intel Xeon).", "r²SCAN+rVV10 single point of a reference in our DFT code, 2 runs (1 to 2 atoms): 5 to 8 s each on 8 vCPUs (AMD EPYC, Intel Xeon)."]}